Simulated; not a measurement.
{"material": "amorphous SiO₂/largely crystalline HfO₂ with an oxide layer of 50% V and 50% Y, at 3.6×10¹⁴ cations/cm²", "family": "thinner and thicker dipole layers between amorphous silica and largely crystalline hafnia", "design": {"dopant": "V", "codopant": "Y", "share": 50, "cations": 4}, "added_cations_1e14_per_cm2": {"V": 1.81, "Y": 1.81}, "method": "Learned potentials made this structure. NEP89 quenched the two films, and PET-MAD relaxed them, and then, with every mass set to 25 u, melted the middle of the stack at 5000 K, held it at 3200 K for 4.5 ps, cooled it to 1400 K in 9 ps and then to 100 K, and relaxed it. r²SCAN at 500 eV (PAW, Γ point, dipole correction) then relaxed it for up to 12 steps, towards 0.12 eV/Å. Atoms tagged 0 stayed where the potentials put them, and those tagged 2 moved as one body. The undoped stacks' and crystalline oxides' values were calculated beforehand in the DFT code, with the same PAW files. A threshold shift is the vacuum step of a blank, which is the same stack with a layer of HfO₂, less this stack's. The blank's layer has as many cations as this one. What HSE06 adds to the blank is taken from a blank with eight. No cell was tested for whether bonds still join the silica to the hafnia.", "check_against_measurements": "At this dose the method failed its check. With La, Al and Y, mean shifts from the blank were 0.165 V off, where predicting no shift gives 0.166, though the three came out in the measured order. From the stack with no layer, which wasn't the check's zero, they were 0.05 V off. The measured values were interpolated or scaled from other doses, and the other elements and quantities are unchecked at this one. No measured shift was compared for V. Measured with Y alone, in other stacks: −0.14 V for 0.1 nm of its oxide, and −0.22 V for 0.7 nm (Zheng et al., IEEE Transactions on Electron Devices, 2022).", "limits": "There is no silicon channel, gate metal or fixed charge, and the layer was put at the interface by hand. The potentials have no explicit long-range electrostatics. PET-MAD's energies favour large dipoles more than r²SCAN's do, so it probably exaggerates differences between layers. The slab's free faces can set its gap. The melt's height is fixed by an assumed volume for each oxide, which the added thickness mostly repeats.", "note": "This is one small glass. Its step scatters from glass to glass by 0.6 to 1.2 V, depending on the layer, so only the mean of many is a prediction. A state's shares are as the DFT code divides it among the atoms, and another division would give other shares.", "zero_of_the_shifts": "The blank only adds HfO₂ to HfO₂, which should shift nothing, yet its vacuum step lies 0.21 ± 0.05 V from that of the stack with no layer, for an unknown cause. So the zero of these shifts is unsure by about that much, and those from the blank were mostly more negative than the measured ones. This layer's mean shift is negative from the blank and positive from the stack with no layer, so the calculation doesn't show which way it moves a threshold.", "threshold_shift_of_all_cells_V": {"mean": -0.202, "standard_error": 0.075, "cells": 128, "mean_from_the_stack_with_no_layer": 0.011}, "r2SCAN": {"vacuum_step_hafnia_less_silica_eV": -0.53, "slab_gap_eV": 2.248, "highest_filled_state_shares": {"O": 0.95, "Si": 0.0, "Hf": 0.05, "Y": 0.0, "V": 0.0}, "lowest_empty_state_shares": {"O": 0.27, "Si": 0.01, "Hf": 0.02, "Y": 0.0, "V": 0.7}, "threshold_shift_V": -0.867, "largest_force_left_eV_per_angstrom": 0.096, "dopants": {"V": {"effective_coordination_number": 4.1, "oxygen_bond_angstrom": 1.745, "share_of_its_oxygens_on_Si": 0.44, "share_of_its_oxygens_on_Hf": 0.67}, "Y": {"effective_coordination_number": 5.22, "oxygen_bond_angstrom": 2.312, "share_of_its_oxygens_on_Si": 0.82, "share_of_its_oxygens_on_Hf": 0.55}}, "Si_O_Si_bridges": 38, "oxygens_on_one_Si": 20, "O_O_bonds": 0}, "structure_from_the_learned_potentials": {"cell_angstrom": [10.5, 10.5, 28.0], "elements": "O Si Si Si O O O Si O O O Si Si O Si O Si Si Si O Si O O Si O O O Si Si O O O O O Si O O Si O O Si O O O O Si O O Si O O O O Si O Si O O O Si Si O O Si O O O O O O O O O O O O O O O Hf O O O Hf O O O Hf O O Hf O Hf O O O O Hf O O O Hf O O Hf O O Hf Hf Hf O O O Hf O Hf O O O O O Hf Hf Hf Hf O O O Hf Hf O O Hf O O O Hf Hf Hf O Hf O O O O Y O O O Y V V O O O O", "tags": "001111000001101110010001101001100011101001111100110101001111100011011110122121111112121212212111211222211221211221212212121221111222122211212221111111111111", "positions_angstrom": [[3.377, 3.662, 5.842], [4.443, 4.417, 6.826], [7.135, 6.551, 9.006], [5.451, 1.645, 13.552], [3.781, 1.766, 13.444], [9.624, 8.368, 14.311], [4.053, 10.207, 8.291], [3.452, 9.07, 7.288], [10.32, 10.194, 5.656], [0.429, 7.787, 6.939], [9.6, 4.135, 7.153], [10.034, 1.502, 15.41], [4.439, 0.101, 9.825], [0.727, 4.237, 5.198], [2.264, 4.314, 16.972], [6.213, 2.731, 9.533], [9.388, 7.571, 12.91], [1.226, 7.245, 8.287], [0.24, 4.218, 8.272], [1.542, 4.35, 15.539], [5.361, 7.169, 6.77], [0.87, 9.965, 8.11], [9.397, 2.346, 5.165], [9.515, 8.492, 10.04], [0.443, 1.458, 10.027], [4.699, 8.564, 6.384], [8.398, 1.924, 10.709], [9.644, 3.925, 5.566], [10.428, 0.563, 8.786], [7.78, 7.206, 12.905], [9.305, 10.003, 9.417], [4.219, 6.012, 6.703], [7.773, 5.666, 7.798], [6.551, 6.678, 5.778], [4.639, 3.064, 9.562], [2.131, 7.829, 12.22], [10.076, 3.813, 9.687], [0.819, 9.331, 6.61], [6.204, 5.266, 15.253], [2.749, 7.837, 8.125], [1.814, 3.294, 6.045], [8.268, 7.509, 9.622], [2.078, 4.841, 12.349], [0.999, 1.535, 14.748], [3.934, 6.453, 11.3], [2.882, 9.281, 12.29], [6.019, 4.172, 6.433], [0.948, 5.666, 8.383], [6.793, 1.641, 10.632], [6.064, 0.262, 10.057], [9.992, 1.498, 7.532], [9.555, 8.579, 11.649], [1.41, 1.772, 5.634], [2.763, 6.319, 12.49], [2.364, 9.515, 6.16], [7.235, 5.285, 6.288], [3.717, 9.331, 13.722], [3.797, 1.684, 9.962], [0.432, 7.842, 9.577], [9.911, 2.564, 10.736], [5.119, 5.399, 11.164], [4.112, 3.984, 8.35], [5.928, 7.349, 8.298], [10.37, 1.303, 5.951], [6.334, 5.66, 10.13], [0.115, 2.912, 12.129], [1.483, 3.366, 7.643], [6.114, 1.865, 12.069], [3.78, 9.636, 10.934], [5.733, 5.245, 12.634], [1.92, 0.074, 12.536], [8.346, 4.826, 5.172], [5.902, 2.841, 14.479], [3.391, 5.364, 21.018], [10.39, 0.113, 21.015], [10.112, 1.849, 17.006], [6.89, 7.891, 20.828], [5.235, 1.624, 19.034], [1.585, 7.279, 19.054], [10.496, 2.798, 18.727], [5.146, 6.701, 19.224], [3.742, 0.296, 16.262], [3.287, 5.621, 17.15], [10.391, 3.89, 22.403], [10.157, 7.388, 16.749], [8.639, 2.596, 22.775], [6.915, 7.054, 17.336], [1.64, 1.226, 21.297], [5.916, 0.25, 14.188], [5.139, 7.848, 22.783], [3.391, 3.888, 22.4], [8.036, 4.732, 13.671], [5.142, 1.226, 21.297], [6.637, 4.23, 17.462], [1.686, 1.386, 19.075], [7.391, 1.857, 16.889], [3.389, 2.637, 20.814], [4.47, 6.315, 15.568], [10.398, 9.704, 17.522], [1.644, 5.036, 22.834], [3.39, 0.11, 21.012], [8.64, 6.482, 21.315], [1.64, 2.596, 22.768], [8.902, 6.614, 19.2], [7.008, 2.722, 18.697], [8.641, 10.293, 22.831], [10.391, 5.366, 21.022], [6.483, 8.376, 18.702], [10.389, 9.146, 22.41], [2.581, 0.34, 14.563], [10.268, 6.263, 12.969], [5.14, 2.595, 22.769], [10.383, 2.641, 20.816], [5.373, 9.348, 15.474], [5.141, 5.035, 22.833], [8.187, 5.575, 17.625], [10.381, 7.893, 20.828], [8.638, 7.85, 22.79], [8.974, 4.835, 16.007], [6.889, 2.639, 20.815], [6.732, 9.697, 16.945], [8.64, 1.229, 21.3], [8.5, 0.168, 17.493], [5.142, 6.478, 21.311], [6.892, 3.888, 22.403], [8.606, 1.377, 19.165], [4.605, 9.255, 18.736], [1.157, 4.257, 18.18], [3.528, 7.568, 18.536], [3.39, 9.144, 22.406], [6.892, 5.364, 21.02], [1.642, 10.291, 22.828], [10.222, 8.071, 18.744], [5.139, 10.291, 22.829], [1.638, 7.85, 22.782], [8.642, 5.037, 22.835], [7.402, 3.47, 15.546], [3.492, 1.282, 18.1], [6.89, 9.144, 22.409], [9.314, 0.02, 15.499], [1.64, 6.479, 21.311], [6.891, 0.111, 21.015], [3.388, 7.889, 20.826], [8.769, 3.907, 18.815], [9.078, 2.544, 14.656], [2.366, 2.689, 11.974], [4.072, 8.015, 16.543], [3.368, 6.308, 13.996], [5.849, 7.605, 14.641], [10.412, 4.466, 14.107], [10.384, 8.849, 15.798], [6.887, 5.937, 13.712], [1.443, 9.207, 15.368], [4.328, 3.956, 10.888], [8.37, 9.186, 18.901], [3.192, 2.954, 17.184]]}, "structure_after_r2SCAN": {"cell_angstrom": [10.5, 10.5, 28.0], "elements": "O Si Si Si O O O Si O O O Si Si O Si O Si Si Si O Si O O Si O O O Si Si O O O O O Si O O Si O O Si O O O O Si O O Si O O O O Si O Si O O O Si Si O O Si O O O O O O O O O O O O O O O Hf O O O Hf O O O Hf O O Hf O Hf O O O O Hf O O O Hf O O Hf O O Hf Hf Hf O O O Hf O Hf O O O O O Hf Hf Hf Hf O O O Hf Hf O O Hf O O O Hf Hf Hf O Hf O O O O Y O O O Y V V O O O O", "tags": "001111000001101110010001101001100011101001111100110101001111100011011110122121111112121212212111211222211221211221212212121221111222122211212221111111111111", "positions_angstrom": [[3.377, 3.662, 5.842], [4.443, 4.417, 6.826], [7.157, 6.576, 8.998], [5.732, 1.895, 13.538], [4.074, 2.052, 13.554], [9.711, 8.764, 14.293], [4.053, 10.207, 8.291], [3.452, 9.07, 7.288], [10.32, 10.194, 5.656], [0.429, 7.787, 6.939], [9.6, 4.135, 7.153], [10.469, 1.937, 15.316], [4.551, 0.188, 9.765], [0.727, 4.237, 5.198], [2.676, 4.674, 16.927], [6.295, 2.854, 9.504], [9.51, 7.92, 12.908], [1.226, 7.245, 8.287], [0.24, 4.218, 8.272], [1.896, 4.71, 15.524], [5.361, 7.169, 6.77], [0.87, 9.965, 8.11], [9.397, 2.346, 5.165], [9.517, 8.552, 10.002], [0.478, 1.438, 10.013], [4.699, 8.564, 6.384], [8.488, 1.954, 10.684], [9.644, 3.925, 5.566], [10.428, 0.563, 8.786], [7.919, 7.514, 12.857], [9.262, 10.023, 9.322], [4.219, 6.012, 6.703], [7.773, 5.666, 7.798], [6.551, 6.678, 5.778], [4.711, 3.142, 9.586], [2.282, 8.1, 12.186], [10.097, 3.821, 9.678], [0.819, 9.331, 6.61], [6.39, 5.584, 15.173], [2.749, 7.837, 8.125], [1.814, 3.294, 6.045], [8.273, 7.545, 9.635], [2.125, 5.082, 12.445], [1.404, 1.937, 14.558], [3.947, 6.544, 11.194], [3.072, 9.529, 12.27], [6.019, 4.172, 6.433], [0.948, 5.666, 8.383], [6.889, 1.723, 10.55], [6.182, 0.362, 9.924], [9.992, 1.498, 7.532], [9.646, 8.837, 11.582], [1.41, 1.772, 5.634], [2.846, 6.559, 12.45], [2.364, 9.515, 6.16], [7.235, 5.285, 6.288], [3.931, 9.592, 13.68], [3.913, 1.743, 9.929], [0.415, 7.849, 9.562], [10.005, 2.577, 10.729], [5.155, 5.504, 11.153], [4.112, 3.984, 8.35], [5.928, 7.349, 8.298], [10.37, 1.303, 5.951], [6.373, 5.682, 10.113], [0.239, 2.998, 12.077], [1.483, 3.366, 7.643], [6.21, 1.944, 11.984], [3.98, 9.735, 10.916], [5.82, 5.532, 12.606], [2.212, 0.406, 12.479], [8.346, 4.826, 5.172], [6.366, 3.088, 14.353], [3.84, 5.898, 20.96], [10.838, 0.647, 20.957], [10.593, 2.258, 16.918], [7.338, 8.425, 20.77], [5.681, 2.128, 18.984], [2.013, 7.776, 18.982], [10.917, 3.241, 18.666], [5.599, 7.226, 19.165], [4.07, 0.633, 16.275], [3.699, 5.969, 17.1], [10.839, 4.424, 22.345], [10.395, 7.788, 16.726], [9.087, 3.13, 22.717], [7.36, 7.57, 17.267], [2.089, 1.761, 21.239], [6.159, 0.503, 14.206], [5.588, 8.383, 22.725], [3.84, 4.422, 22.342], [8.226, 5.046, 13.545], [5.59, 1.76, 21.239], [7.092, 4.747, 17.394], [2.118, 1.841, 19.04], [7.81, 2.338, 16.859], [3.837, 3.171, 20.756], [4.679, 6.709, 15.449], [10.809, 10.121, 17.397], [2.093, 5.57, 22.776], [3.839, 0.644, 20.954], [9.089, 7.016, 21.257], [2.088, 3.13, 22.71], [9.299, 7.128, 19.15], [7.45, 3.253, 18.64], [9.089, 10.827, 22.773], [10.84, 5.9, 20.964], [6.956, 8.859, 18.668], [10.838, 9.68, 22.352], [2.946, 0.589, 14.6], [10.457, 6.664, 12.989], [5.589, 3.129, 22.711], [10.831, 3.175, 20.758], [5.77, 9.674, 15.584], [5.589, 5.569, 22.775], [8.663, 6.107, 17.504], [10.83, 8.427, 20.77], [9.086, 8.384, 22.732], [9.279, 5.331, 15.819], [7.338, 3.173, 20.757], [7.19, 10.168, 16.924], [9.088, 1.763, 21.242], [8.94, 0.662, 17.442], [5.591, 7.012, 21.253], [7.34, 4.422, 22.345], [9.061, 1.897, 19.1], [5.044, 9.756, 18.597], [1.602, 4.678, 18.158], [3.959, 8.05, 18.492], [3.839, 9.678, 22.348], [7.341, 5.898, 20.962], [2.09, 10.825, 22.77], [10.641, 8.551, 18.695], [5.588, 10.825, 22.771], [2.086, 8.384, 22.724], [9.091, 5.571, 22.777], [7.74, 3.9, 15.486], [3.932, 1.674, 18.105], [7.339, 9.678, 22.351], [9.711, 0.471, 15.408], [2.089, 7.013, 21.253], [7.34, 0.645, 20.957], [3.837, 8.423, 20.768], [9.241, 4.416, 18.674], [9.479, 3.002, 14.644], [2.431, 2.78, 12.185], [4.334, 8.402, 16.482], [3.538, 6.636, 13.912], [6.108, 7.961, 14.637], [10.758, 4.877, 14.076], [10.624, 9.233, 15.711], [7.055, 6.207, 13.62], [1.674, 9.481, 15.21], [4.407, 4.031, 10.925], [8.831, 9.716, 18.876], [3.6, 3.312, 17.124]]}, "run_times": ["melt and quench of 2 cells with the learned potential PET-MAD, 64 runs (156 atoms): 1,928 to 7,287 s each on 4 vCPUs (AMD EPYC, Intel Xeon).", "r²SCAN relaxation, 128 runs (156 atoms): 80 to 894 s each on 16 vCPUs (AMD EPYC, Intel Xeon).", "HSE06 single point, 4 runs (156 atoms): 507 to 569 s each on 16 vCPUs (AMD EPYC)."]}